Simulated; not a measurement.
{"formula": "SmN", "space_group": "Fm-3m", "property": "infrared spectrum", "method": {"name": "r²SCAN, from the harmonic vibrations at Γ and the Born charges", "program": "our DFT code", "known_error": "In our tests of r²SCAN on 200 measured infrared and Raman lines of 41 crystals, half of the frequencies were within 1.6% and nine in ten within 7%, soft ones worst, but no intensity was compared with a measurement; none of those tests used our PAW files with 4f in the core."}, "notes": ["In our runs in r²SCAN the transverse optical mode of such rare-earth nitrides was soft, and imaginary in LaN, NdN and SmN, whose measured structures are cubic. Other calculations also find cubic LaN unstable at 0 K, but stable at 500 K (Chen et al., arXiv:2104.12879). So the real mode may be much stiffer at room temperature, and any value that rests on it is doubtful.", "By symmetry, the optical modes are T1u, seen in infrared spectra alone.", "The remaining notes are on the crystal's structure and ground state.", "Sm is calculated as trivalent, with its 4f electrons held in the core, so their moment and levels are left out. Its PAW file is pslibrary's, regenerated with an added f projector that was set by agreement with VASP.", "Sm's empty 4f level may really lie below the conduction band, and narrow the gap."], "caution": "Some of these results are doubtful; see the notes after them.", "structure": {"cell": {"a": 5.054}, "sites": [["Sm", "4a", 0, 0, 0], ["N", "4b", 0.5, 0.5, 0.5]], "relaxed_in": "r²SCAN", "starting_structure": "a measured one from the Crystallography Open Database"}, "values": {"infrared_active_lines": 1, "strongest_line_cm-1": null}, "ground_state": {"method": "r²SCAN", "program": "our DFT code", "energy_above_hull_meV_per_atom": 0, "magnetic_order_without_4f_moments": "none"}, "notes_on_the_results": {"notes": ["In r²SCAN the gap is only 0.19 eV, under the 0.3 eV that we ask of an infrared spectrum. So the spectrum's numbers are only as calculated, and the instability is unsure too. None but the number of lines counts as a value.", "The mode at 99i cm⁻¹ would give the strongest line if its frequency were real.", "The Born charges, as means over directions and each element's atoms, are 5.17 for Sm and −5.17 for N.", "An imaginary frequency means that in r²SCAN the crystal would distort along that vibration. Moving the atoms along the vibration at 99i cm⁻¹ would lower the space group to I4mm, R3m or Imm2, or further, depending on how its components are combined.", "The lines are at their harmonic, transverse frequencies, and a negative one is imaginary. Stability away from Γ wasn't calculated. Intensities are areas, averaged over directions and for a mole of the formula as it's written. A relative one has the largest as 100. Only the main shares of the kinetic energy are given.", "The remaining notes are on the crystal's structure and ground state.", "In r²SCAN, a gap as narrow as this crystal's is often half the real one, or less."]}, "run_times": {"this_property": ["Our DFT code, r²SCAN DFPT Γ-point phonons, permittivity and Born charges with their ground state (2 atoms, 11×11×11 k-mesh, 14×14×14 non-uniform k-mesh for the field's response in a reduced basis): 39 s on 4 vCPUs (AMD EPYC)."]}}